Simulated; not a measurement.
{"formula": "Y", "space_group": "P6_3/mmc", "property": "relaxed structure and ground state", "method": {"name": "LAK", "program": "VASP 6.6.1", "in_general": "The crystal is relaxed with density functional theory in VASP, a plane-wave PAW code, using LAK, a meta-GGA functional, with spin. DFT starts from a learned potential's guess (PET-MAD or PET-OMat) where that lies near the starting structure, and from the starting structure too where the guess goes far. A few collinear magnetic orders are tried wherever a moment survives, and the relaxation keeps the starting symmetry unless such an order lowers it. All this is at 0 K, for perfectly ordered crystals, without zero-point energy, spin–orbit coupling, a Hubbard U or long-range dispersion forces. VASP gives the energies, forces and stresses, and our own optimiser moves the atoms and the cell, with the stress corrected for the finite cutoff."}, "caution": "Some of these results are doubtful; see the notes after them.", "structure": {"cell": {"a": 3.689, "c": 5.976}, "sites": [["Y", "2c", "1/3", "2/3", 0.25]], "relaxed_in": "LAK", "starting_structure": "a measured one from the Crystallography Open Database", "before_relaxation": {"space_group": "P6_3/mmc", "cell": {"a": 3.651, "c": 5.747}, "sites": [["Y", "2c", "1/3", "2/3", 0.25]]}}, "values": {"volume_Å3_per_atom": 35.22, "density_g_per_cm3": 4.19, "formation_energy_eV_per_atom": 0.0, "band_gap_eV": 0.0, "magnetic_order": "ferromagnetic", "net_spin_moment_μB_per_formula_unit": 0.74, "largest_atomic_spin_moment_μB": 0.44}, "measured": ["Measured at an unlisted temperature: a = 3.647 Å and c = 5.731 Å (Spedding et al., Acta Crystallographica, 1956; COD 9010984). The relaxed volume is 6.7% larger.", "The calculation began from the structure of COD 1539818 (Journal of Nuclear Materials 2, 209, 1960)."], "notes_on_the_results": {"notes": ["Relaxed Y: space group P6_3/mmc, 2 atoms in the primitive cell, 35.22 Å³ per atom, 4.19 g/cm³", "Neighbours: Y has 12 Y (6 at 3.67 and 6 at 3.69 Å) [anticuboctahedron].", "Formation energy: 0.000 eV per atom, from hcp Y (space group P6_3/mmc, ferromagnetic in LAK, unlike the real metal).", "Magnetism: undecided, since the lowest states are too close to rank with confidence. One has opposed spins and no net moment, and the results here are for another, which is ferromagnetic, with a net moment of 0.74 μB per formula unit (μ₀M = 0.244 T). The moments within atomic spheres, whose radii are about 0.4 of each atom's shortest bond and so grow with it, are Y 0.44 μB.", "This is the lowest state found from nine collinear starts. On the structure relaxed from parallel spins, rougher runs with fewer k-points give the states these energies in meV per Y, by the share of Y–Y pairs that are opposed: parallel, 0; half at 3.67 Å and half at 5.20 Å, +4.9; all at 3.67 Å and all at 5.20 Å (0.2 μB on Y), +40; 1/3 at 3.67 Å and 2/3 at 5.20 Å (0.2 μB on Y), +44. With each relaxed and with the full k-points, the best other state lies 4.4 meV per Y higher. The list leaves out further states, from +49 up.", "Band gap (LAK): none, so it is a metal. The density of states at the Fermi level, averaged over about 0.1 eV, is 0.77 per eV per atom. Its spin polarisation is 19%, in favour of the minority spin."]}, "run_times": {"this_calculation": ["VASP, LAK single point, 10 runs (light settings): from 36 s (2 atoms, 100 k-points, spin-polarised) to 13 min (4 atoms, 350 k-points, spin-polarised) on 4 vCPUs (AMD EPYC), summing to 29 min.", "VASP, LAK single point, 3 runs (spin-polarised, light settings): from 4.7 min (4 atoms, 400 k-points) to 14 min (8 atoms, 288 k-points) on 16 vCPUs, summing to 25 min.", "The learned potential PET-OMat, finite-difference Hessian to precondition DFT's relaxation, 4 runs: from 8 s (2 atoms) to 9 s (4 atoms) on 4 vCPUs (AMD EPYC), summing to 35 s.", "VASP, LAK relaxation, 5 runs (spin-polarised): from 4.5 min (2 atoms, 847 k-points, 3 steps) to 2.1 h (4 atoms, 1,125 k-points, 5 steps) on 16 vCPUs, summing to 2.5 h.", "VASP, LAK single point with band energies (2 atoms, 2,250 k-points, bands at 138 k-points, spin-polarised): 4.4 min on 16 vCPUs (AMD EPYC).", "Together these used 50 vCPU-hours."]}}